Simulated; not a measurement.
{"formula": "Rb2AgCl7", "space_group": "C2/m", "property": "spin–orbit splittings at the band edges", "method": {"name": "r²SCAN with spin–orbit coupling", "program": "our DFT code", "known_error": "In our tests on 11 semiconductors with no atom heavier than tellurium, r²SCAN's split-off energies were typically 5% under the measured ones (in Carrier and Wei, arXiv:cond-mat/0403409), while its gaps are usually too narrow, and its spin splittings have had only one test against measurement (Sakano et al., arXiv:1205.3005)."}, "notes": ["The bands, and so the gap, were made self-consistent with spin–orbit coupling, with no atom moved.", "The crystal has an inversion, which with time reversal keeps every level twofold, so no band's spins are split.", "Coordinates of k are in the reciprocal axes of the conventional cell.", "The remaining notes are on the crystal's structure and ground state.", "DFT overbinds the Cl₃⁻ ion. In our test of the free ion, Cl⁻ and Cl₂ bind by 1.07 eV in CCSD(T), but by 1.50 in r²SCAN and 1.29 in HSE06. So a crystal that holds it can seem more stable than it is, by about that difference for each ion. In our tests on three salts of Br₃⁻ and I₃⁻, which are measured from the solid halogens, r²SCAN and HSE06 differed by under 0.1 eV, against 0.6 to 0.7 for those of F₃⁻.", "r²SCAN+rVV10 puts Cu's and Ag's filled d levels too high, so such a compound's gap is typically 1 to 2 eV too narrow, and can close."], "structure": {"cell": {"a": 11.586, "b": 6.823, "c": 8.531, "beta": 121}, "sites": [["Rb", "4i", 0.2648, 0, 0.7506], ["Ag", "2a", 0, 0, 0], ["Cl", "2d", 0, 0.5, 0.5], ["Cl", "4i", 0.2699, 0, 0.3626], ["Cl", "8j", 0.0527, 0.2398, 0.8542]], "relaxed_in": "r²SCAN+rVV10", "starting_structure": "a calculated one from the Alexandria database"}, "values": {"r²SCAN_gap_without_the_coupling_eV": 0.78, "r²SCAN_gap_with_the_coupling_eV": 0.77, "valence_top_at": "zone-boundary point k = (0, 0, 0.5)", "conduction_bottom_at": "near k = (0.02, 0.51, −0.5)", "valence_spin_splitting_meV": 0, "valence_spin_splitting_coefficient_α_eV_Å": 0, "conduction_spin_splitting_meV": 0, "conduction_spin_splitting_coefficient_α_eV_Å": 0}, "ground_state": {"method": "r²SCAN+rVV10", "program": "our DFT code", "energy_above_hull_meV_per_atom": 28, "magnetic_order": "none"}, "repeats": [{"of": "a study of the band edges with spin–orbit coupling", "report": ["VASP calculated the crystal again in r²SCAN with spin–orbit coupling, self-consistently and with no atom moved. VASP's levels were taken at the k-points of our DFT code's edges. The bands without the coupling are our DFT code's.", "Band gap with the coupling: 0.78 eV, indirect, from the zone-boundary point k = (0, 0, 0.5) to a point near k = (0.02, 0.51, −0.5). Here k is in the reciprocal axes of the conventional cell.", "Without the coupling, neither edge is a threefold level that lies clear of the other bands, so no split-off energy is given.", "The crystal has an inversion, which with time reversal keeps every level twofold, so no band's spins are split."]}], "notes_on_the_results": {"notes": ["Without the coupling, neither edge is a threefold level that lies clear of the other bands, so no split-off energy is given."]}, "run_times": {"this_property": ["Our DFT code, r²SCAN single point, 2 runs (10 atoms): 7 s (36 k-points) and 16 s (144 k-points) on 4 vCPUs (AMD EPYC).", "Our DFT code, r²SCAN single point with band energies (10 atoms, 72 k-points, bands at 134 k-points): 13 s on 16 vCPUs (AMD EPYC).", "Our DFT code, r²SCAN single point with band energies (10 atoms, 72 k-points, bands at 36 k-points): 15 s on 4 vCPUs (AMD EPYC).", "Our DFT code, r²SCAN+SOC single point with band energies (10 atoms, 60 k-points, with a search for the band edges over many further k-points): 15 s on 16 vCPUs (AMD EPYC).", "Together these used 10 vCPU-minutes."]}}